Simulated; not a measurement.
{"formula": "CsNb(PO4)2", "space_group": "C2/m", "property": "large polarons", "method": {"name": "r²SCAN, by Fröhlich's model and Feynman's solution of it, from the band masses, the Born charges and the vibrations at Γ", "program": "dft", "known_error": "In our tests on six simple semiconductors and halides, the electrons' coupling lay within 20% of the value that follows from measurements in five (listed by Devreese, arXiv:cond-mat/0004497) and was half of it in CuCl (whose measured phonon we took from memory), and holes, edges of d or f bands and compounds of Pb, Bi or Po weren't tested."}, "notes": ["Masses are in electron masses, at the polar phonons' energy from each band edge, and α is the Fröhlich coupling. The model leaves out short-range forces, which can trap a carrier whatever its α.", "Here k is in the reciprocal vectors of the cell that is given.", "The remaining notes are on the crystal's structure and ground state.", "In a wide-gap oxide of Ti, V, Nb, Ta, Mo or W, the gap in r²SCAN is typically 0 to 15% below the measured edge of absorption, by our tests."], "structure": {"cell": {"a": 8.737, "b": 5.26, "c": 8.863, "beta": 93.48}, "sites": [["Cs", "2a", 0, 0, 0], ["Nb", "2c", 0, 0, 0.5], ["P", "4i", 0.3569, 0, 0.6924], ["O", "4i", 0.2114, 0, 0.5811], ["O", "4i", 0.322, 0, 0.8535], ["O", "8j", 0.0482, 0.264, 0.3517]], "relaxed_in": "r²SCAN", "starting_structure": "a measured one from the Crystallography Open Database"}, "values": {"electron_frohlich_coupling": 5.25, "electron_polaron_binding_meV": 348, "electron_polaron_mass_m_e": null, "hole_frohlich_coupling": 9.51, "hole_polaron_binding_meV": null, "hole_polaron_mass_m_e": null, "mean_longitudinal_polar_phonon_meV": 66}, "ground_state": {"method": "r²SCAN", "program": "dft", "energy_above_hull_meV_per_atom": 0, "magnetic_order": "none"}, "notes_on_the_results": {"notes": ["ε∞ is 2.98 and ε₀ is 9.88, and 1/ε∞ − 1/ε₀, as a mean over directions, is 0.232. The longitudinal polar modes that screen most lie between 35 and 135 meV. One mean stands for them only roughly.", "Electrons, at Γ: the conductivity mass is 1.7, and α uses ⟨√m⟩² = 2.0. Summed over the polar modes, α is 5.25, and with a mean phonon of 61 meV the length √(ħ/2mω) is 5.6 Å. The polaron is bound by 348 meV, and its mass is 12. With the band's anisotropy, the coupling adds to the polaron's mass, to first order, as α = 6.91 would in a round band. By direction and band, the masses run from about 0.72 to 16 or more, so one mass stands for them only roughly. The polaron's mass counts as no value, since at so strong a coupling it rises steeply with any error in α, and the carrier may trap itself. Another valley at the zone-boundary point k = (1, 0, 0), 0.10 eV further from the gap, is left out.", "Holes, at a point near k = (0.83, 0, −0.33): the conductivity mass is 5.6, and α uses ⟨√m⟩² = 6.7. Summed over the polar modes, α is 9.51, and with a mean phonon of 63 meV the length √(ħ/2mω) is 3.0 Å. The polaron is bound by 788 meV, and its mass is 760. With the band's anisotropy, the coupling adds to the polaron's mass, to first order, as α = 12.83 would in a round band. By direction and band, the masses run from about 2.0 to 20 or more, so one mass stands for them only roughly. The polaron's binding and mass count as no value, since so strongly coupled a carrier may well trap itself and hop, which a large polaron's model doesn't describe.", "Each band within 0.12 eV of an edge is calculated out to 0.4 Å⁻¹ from it, and interpolated smoothly between the calculated directions. The conductivity mass is from the carriers' mean squared speed in those bands, by Boltzmann's weights. Their kT is set to two fifths of the phonons' energy, so that a parabolic band's current would be carried at that energy.", "For the coupling and the range of masses, a band is taken as a parabola in each direction, which understates α and the polaron's mass where it flattens further out. Where it doesn't reach the phonons' energy, the parabola is fitted where it comes nearest to that, and is rough. In the coupling, a split-off band counts by its Boltzmann factor at 300 K, or is left out if it's over 0.04 eV away and flat in some direction. A polaron's mass is the conductivity mass times the factor that Feynman's whole solution gives for the ellipsoid that best fits its band."]}, "run_times": {"this_property": ["r²SCAN DFPT Γ-point phonons, permittivity and Born charges with their ground state (12 atoms, 50 k-points, further k-points of its own for the field's response): 22 s on 16 vCPUs (AMD EPYC).", "r²SCAN single point with band energies, 2 runs (12 atoms, 50 k-points): 7 s (bands at 105 k-points) and 8 s (bands at 197 k-points) on 16 vCPUs (AMD EPYC).", "r²SCAN single point with band energies, 7 runs (12 atoms, 50 k-points): from 8 s (bands at 1 k-point) to 10 s (bands at 15 k-points) on 4 vCPUs (AMD EPYC), summing to 66 s.", "Together these used 14 vCPU-minutes."]}}